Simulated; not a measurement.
{"formula": "AgHg3SbO6", "space_group": "R-3c", "property": "relaxed structure and formation energy", "method": {"name": "r²SCAN", "program": "dft", "known_error": "On oxides and halides in our tests, it missed measured formation enthalpies by 0.07 eV per atom and volumes by 1% on average. Its competing phases and elements may have used any of our builds. Put on one zero, their energies agreed within 0.13 meV per atom in nine of ten, but about one magnetic run in fifty ended in another state."}, "notes": ["A learned potential took the relaxation's first steps, and DFT finished it. No distortion of lower symmetry was looked for, except any that an order of spins or orbitals brings, so the crystal may be unstable against one.", "The values with spin–orbit coupling rest on a further run, with no atom moved. All the others leave it out.", "The hull is built from a list of measured and predicted phases of these elements, in the same method. Most of those were relaxed by a learned potential and then loosely by DFT, which in a few left the potential's cell as it was.", "In our tests the cohesive energies of 22 transition metals missed by 0.4 eV per atom on average, and a compound carries its elements' errors in proportion.", "Our list of phases has no other structure of this formula, so none was compared.", "r²SCAN puts Cu's and Ag's filled d levels too high, so such a compound's gap is typically 0.8 to 1.5 eV too narrow, and can close."], "values": {"formation_energy_eV_per_atom": -0.745, "energy_above_hull_meV_per_atom": 16, "cohesive_energy_eV_per_atom": 2.91, "band_gap_eV": 1.18, "gap_is_direct": true, "least_direct_gap_eV": 1.18, "density_g_per_cm3": 9.08, "volume_Å3_per_atom": 15.42, "magnetic_order": "none", "formation_energy_with_spin_orbit_eV_per_atom": -0.742, "band_gap_with_spin_orbit_eV": 1.19, "least_direct_gap_with_spin_orbit_eV": 1.19, "dimensions_of_bonding": 3, "is_polar": false, "nearest_neighbours_Å": {"Sb–O": 2.0, "Hg–O": 2.03, "Ag–O": 2.55}, "neighbours": {"Ag": "6 O at 2.55 Å, 2 Sb at 3.15 Å and 3 Hg at 3.31 Å", "Hg": "6 O (2 at 2.03, 2 at 2.83 and 2 at 2.92 Å, the nearest two 175° apart) and 1 Ag at 3.31 Å [2 more O at 3.48 Å]", "Sb": "6 O at 2.00 Å [SbO₆ octahedron]", "O": "1 Sb at 2.00 Å, 2 Hg at 2.03 and 2.83 Å and 1 Ag at 2.55 Å"}, "shortest_distances_of_other_pairs_Å": {"Hg–Sb": 3.34, "Hg–Hg": 3.81}, "lowest_mixture_of_other_formulas": [{"formula": "Hg2Sb2O7", "space_group": "Fd-3m", "share_of_atoms": 0.5, "formation_energy_eV_per_atom": -1.18, "structure_is_from": "the Materials Project"}, {"formula": "HgO", "space_group": "Pnma", "share_of_atoms": 0.273, "formation_energy_eV_per_atom": -0.403, "structure_is_from": "the Materials Project"}, {"formula": "Ag2HgO2", "space_group": "P4_32_12", "share_of_atoms": 0.227, "formation_energy_eV_per_atom": -0.269, "structure_is_from": "the Materials Project"}], "energy_above_that_mixture_meV_per_atom": 16}, "measured": ["Measured at an unlisted temperature: a = 9.627 Å and c = 12.601 Å (Klein and Jansen, Acta Crystallographica C, 2005; COD 2015031). The relaxed volume is 0.7% larger. In the measured cell, the relaxed fractional coordinates put every atom within 0.05 Å of its measured place.", "Measured: volume 15.32 Å³/atom (293 K, diffraction)."], "structure": {"cell": {"a": 9.655, "c": 12.609}, "sites": [["Ag", "6a", 0, 0, 0.25], ["Hg", "18e", 0.3427, 0, 0.25], ["Sb", "6b", 0, 0, 0], ["O", "36f", 0.0914, 0.193, 0.4062]], "relaxed_in": "r²SCAN", "before_relaxation": {"source": "a measured one from the Crystallography Open Database", "space_group": "R-3c", "cell": {"a": 9.627, "c": 12.601}, "sites": [["Ag", "6a", 0, 0, 0.25], ["Hg", "18e", 0.3395, 0, 0.25], ["Sb", "6b", 0, 0, 0], ["O", "36f", 0.0873, 0.1936, 0.407]]}}, "notes_on_the_results": {"notes": ["Through its 6 O, Ag shares faces with 2 Sb, edges with 3 Hg, and corners with 12 Hg. Through its 6 O, Hg shares edges with 1 Ag, 4 Hg and 2 Sb, and corners with 4 Ag, 4 Hg (Hg–O–Hg 99°) and 2 Sb. Through its 6 O, Sb shares faces with 2 Ag, edges with 6 Hg, and corners with 6 Hg.", "The formation energy is relative to fcc Ag, solid Hg, rhombohedral Sb and O₂ molecules.", "The relaxed crystal is itself among the listed phases, one from the Materials Project, and the Materials Project or the COD lists a sample in its space group.", "No moments survive from a start with parallel spins.", "The band gap is direct, at Γ."]}, "run_times": {"relaxation_and_ground_state": ["r²SCAN single point, 3 runs (22 atoms): from 8 s (3×3×3 k-mesh) to 22 s (32 k-points, spin-polarised) on 4 vCPUs (AMD EPYC), summing to 49 s.", "r²SCAN relaxation (22 atoms, 32 k-points, 6 steps): 21 s on 4 vCPUs (AMD EPYC).", "r²SCAN single point with band energies (22 atoms, 32 k-points, bands at 42 k-points): 10 s on 16 vCPUs (AMD EPYC).", "r²SCAN single point with band energies (22 atoms, 32 k-points, bands at 3 k-points): 11 s on 4 vCPUs (AMD EPYC).", "r²SCAN+SOC single point with band energies (22 atoms, 3×3×3 k-mesh, bands at 9 k-points): 17 s on 16 vCPUs (AMD EPYC).", "Together these used 13 vCPU-minutes."]}}